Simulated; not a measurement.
{"material": "amorphous Si₆₆Ta₂₄Sc₁₀ oxide", "family": "silicate, aluminate and oxynitride glasses", "design": {"Al": 0, "Mg": 0, "Sr": 0, "La": 0, "Y": 0, "Sc": 10, "Ta": 24, "Ti": 0, "nitrogen": 0}, "nominal_atomic_percent": {"Si": 21.5, "Ta": 7.82, "Sc": 3.26, "O": 67.43}, "method": "A learned potential (a NEP fitted to r²SCAN) cooled 16 melts of about 399 atoms from 3856 K at 7 K/ps in LAMMPS. Anions were kept from pairing in the melts, and any percentage of N in the name is of the anions. The densities and neighbours are the potential's, at 300 K, over the 16 that stayed amorphous. The mean coordination counts the anions around a cation, which lie within 2.75 Å of Sc, 2.1 Å of Si and 2.6 Å of Ta. The neighbours are counted in the same way. The rest are means over small cells, which the potential quenched faster. r²SCAN in the DFT code relaxed the atoms without spin, in a cell whose volume the potential had set, and HSE06 was run on the result. A gap lies between a cell's highest filled and lowest empty levels at Γ, so tail and defect states count. The formation energy is from the elements' crystals and O₂ and N₂ molecules, with no correction. The quench is many orders of magnitude faster than any real melt's, and the glass has no hydrogen or pores, so a deposited film may be denser or lighter. This composition may crystallise or unmix when it is really melted.", "check_against_measurements": {"summary": "This method's density was compared with 56 measurements on bulk silicate, aluminate and oxynitride glasses, of which 23 were new after the potential's last refit. It was 4% low on average and 11% low at worst, in the only glass with Ta, and a change between two glasses was off by 3.7% (root mean square). Only one glass had Ti, and every one with nitrogen also had Mg, Sr, Sc, Y or La. The number density is the same quantity over the known mean mass, so it has the same errors. No deposited film was compared, and nor was any gap, formation energy or coordination number.", "properties": {"density": {"bar": "met", "least_change_taken_as_resolved": "8%"}, "number density": {"bar": "met", "least_change_taken_as_resolved": "8%"}}}, "density_g_per_cm3": {"mean": 3.496, "standard_error": 0.018}, "atoms_per_nm3": {"mean": 64.954, "standard_error": 0.308}, "mean_coordination": {"mean": 4.418, "standard_error": 0.007}, "formation_energy_ev_per_atom": {"mean": -2.981, "standard_error": 0.008}, "r2scan_gap_ev": {"mean": 3.917, "standard_error": 0.102}, "hse06_gap_ev": {"mean": 5.053, "standard_error": 0.103}, "each_glass_density_g_per_cm3": [3.512, 3.427, 3.541, 3.416, 3.428, 3.496, 3.461, 3.462, 3.551, 3.568, 3.614, 3.484, 3.338, 3.578, 3.539, 3.524], "neighbours": {"Sc": {"O": {"number": 5.332, "distance_angstrom": 2.136}}, "Si": {"O": {"number": 4.002, "distance_angstrom": 1.626}}, "Ta": {"O": {"number": 5.185, "distance_angstrom": 1.956}}}, "small_cells": {"asked": 6, "relaxed": 6, "with_hse06": 6, "whose_relaxation_ended_early": 0, "with_crystalline_order": 0}, "run_times": ["a learned potential's quench at 7 K/ps in LAMMPS, 4 melts to a run, 4 runs (399 atoms): 3,408 to 3,678 s each on 4 vCPUs (AMD EPYC).", "a learned potential's quench of 6 small cells in LAMMPS (77 atoms): 244 s on 4 vCPUs (AMD EPYC).", "r²SCAN relaxation, 6 runs (77 to 83 atoms): 47 to 82 s each on 16 vCPUs (AMD EPYC, Intel Xeon).", "r²SCAN single point, 6 runs (77 to 83 atoms): 6 to 19 s each on 16 vCPUs (AMD EPYC, Intel Xeon).", "HSE06 single point, 6 runs (77 to 83 atoms): 16 to 21 s each on 16 vCPUs (AMD EPYC)."]}